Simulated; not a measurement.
{"formula": "CrCo2ZnN", "space_group": "P4/mmm", "property": "orbital make-up of the electronic states", "method": {"name": "r²SCAN, with Löwdin's projections of the states", "program": "our DFT code", "known_error": "In our tests on 61 crystals, our DFT code and VASP agreed within 0.05 eV on a centre and 1 point on a share nine times in ten, but another choice of orbitals often changes a share by 10 to 60% of itself, and typically moves a centre by 0.1 eV, or by 0.3 for an early metal's d and 0.7 for a metal's p."}, "notes": ["Our DFT code projects the states on free atoms' orbitals, made orthogonal by Löwdin's method, and our own script averages over energy, so counts and shares are approximate.", "A shell's centre is the mean energy of the middle 80% of its filled states, over all its element's atoms, and its marks are the means around their 10% and 90% points. Its count includes its share of the bonds, so a formally empty shell has one too.", "What a shell has below the lowest energy that is counted, as in the 2s bands of N, O and F, is left out, so its count can be short.", "In our tests against measurement (in arXiv:1505.05245 and arXiv:2007.11150), r²SCAN put the d states of Zn and Cd 1.6 to 3.2 eV too high.", "Energies are from the Fermi level, and states are counted down to −12 eV, or −17 for Zn 3d. A shell may have gaps between its marks, so its centre is a mean and needn't be a level. Weight in a distant band can pull a mark far out, and the centre too.", "Densities of states are of both spins, and are converged to about 5%, except beside narrow peaks and in dips. Those at the Fermi level are averaged over about 0.1 eV, so beside a steep edge they take in its tail.", "The rest of the states lies in shells that aren't named, such as most elements' outer s, or in no orbital, as between the atoms. Most metals' empty p shells aren't projected on, so their neighbours' counts and shares take in part of that weight.", "The remaining notes are on the crystal's structure and ground state.", "r²SCAN can give a metal moments that are too large, or that the real one lacks, and can choose the wrong order.", "r²SCAN puts the magnetic metals Cr, Fe and Co too low in energy beside many of their compounds, so this crystal's energy above the hull may be too high."], "structure": {"cell": {"a": 3.758, "c": 3.78}, "sites": [["Cr", "1a", 0, 0, 0], ["Co", "2e", 0, 0.5, 0.5], ["Zn", "1c", 0.5, 0.5, 0], ["N", "1b", 0, 0, 0.5]], "relaxed_in": "r²SCAN", "starting_structure": "a calculated one from the Alexandria database"}, "values": {"filled_shells": {"Cr 3d": {"electrons_per_atom": 5.1, "centre_eV": -2.52, "lower_mark_eV": -6.6, "upper_mark_eV": -0.8}, "Co 3d": {"electrons_per_atom": 7.8, "centre_eV": -2.13, "lower_mark_eV": -5.0, "upper_mark_eV": -0.7}, "Zn 3d": {"electrons_per_atom": 10.0, "centre_eV": -7.45, "lower_mark_eV": -7.7, "upper_mark_eV": -7.1}, "N 2p": {"electrons_per_atom": 4.2, "centre_eV": -7.15, "lower_mark_eV": -8.7, "upper_mark_eV": -4.5}}, "states_at_the_fermi_level_per_eV_per_atom": 0.46, "mean_states_per_eV_per_atom_in_ranges_from_the_fermi_level": {"−1.5 to 0 eV": 1.01, "−0.3 to 0 eV": 0.46, "0 to 0.3 eV": 0.55, "0 to 1.5 eV": 0.67}, "shares_at_the_fermi_level_percent": {"Co 3d": 47, "Cr 3d": 40, "N 2p": 4, "the rest": 8}, "states_at_the_fermi_level_per_eV_per_atom_of_its_element": {"Cr 3d": 0.94, "Co 3d": 0.55, "Zn 3d": 0.006, "N 2p": 0.096}}, "ground_state": {"method": "r²SCAN", "program": "our DFT code", "energy_above_hull_meV_per_atom": 258, "magnetic_order": "ferromagnetic"}, "notes_on_the_results": {"notes": ["Within 1.5 eV of the Fermi level the density of states, per eV and atom and averaged over about 0.1 eV, is highest (1.60) at −1.25 eV. It stays above half of that from −2.88 to −0.68 eV, which reaches beyond those 1.5 eV. Within 1.5 eV of the Fermi level it is lowest (0.39) at the upper end of that range."]}, "run_times": {"this_property": ["Our DFT code, r²SCAN single point with density of states (5 atoms, 900 k-points, 5,508-point k-mesh for the density of states, spin-polarised): 24 s on 16 vCPUs (Intel Xeon)."]}}